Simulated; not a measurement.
{"formula": "CaPa(PO4)2", "space_group": "P-1", "property": "electric field gradients and quadrupole couplings", "method": {"name": "r²SCAN", "program": "dft", "known_error": "In our tests on 74 crystals, none a known magnet or with a U, 83 quadrupole couplings lay typically 10% from the measured ones, but small ones can be far off, and in four salts with nearly degenerate d orbitals Fe's Mössbauer splittings were mostly 1.6 to 3 times too large."}, "notes": ["The gradients are for atoms at rest. Vzz is the tensor's principal value of largest size. A coupling is the size of eQVzz/h, for the isotope's tabulated quadrupole moment Q (Stone, IAEA, INDC(NDS)-0833, 2021). A site's number counts its element's sites in the structure's order.", "Spin–orbit coupling is left out, which can move the gradients at and beside Pa. In our tests it moved some heavy elements' by next to nothing, and Bi's in Bi₂Se₃ by over half.", "The gradients are those of the magnetic state, whose order, uneven filling of the orbitals or slight distortion can give a site a gradient or an asymmetry that the structure's symmetry forbids. Where it makes a site's atoms differ, the largest is given. An NQR line leaves out the hyperfine field of that order, which would split it.", "The remaining notes are on the crystal's structure and ground state.", "Few compounds of Pa have been made, so a missing competing phase is likelier than usual.", "A partly filled 5f shell has several states in r²SCAN, and a calculation can end in one that is up to 0.1 eV per atom above the lowest, with another gap and another ranking of the magnetic orders.", "r²SCAN puts the filled 5f levels of protactinium too high and the empty ones too low, so the real gap may be much wider than r²SCAN's, as it was by 1.5 to 2 eV in our tests of three dioxides.", "With spin–orbit coupling a gap in r²SCAN is usually too narrow, so it needn't be nearer the real one than the gap without.", "r²SCAN can choose the wrong magnetic order, or give one to a crystal that really has none."], "caution": "Some of these results are doubtful; see the notes after them.", "values": {"sites": {"Ca": {"Vzz_1e21_V_per_m2": 2.0, "asymmetry": 0.38, "isotope": "43Ca", "quadrupole_coupling_size_MHz": 1.98, "highest_NQR_line_MHz": 0.418}, "Pa": {"Vzz_1e21_V_per_m2": null}, "P1": {"Vzz_1e21_V_per_m2": 1.9, "asymmetry": 0.9}, "P2": {"Vzz_1e21_V_per_m2": 1.35, "asymmetry": 0.78}, "O1": {"Vzz_1e21_V_per_m2": 7.27, "asymmetry": 0.11, "Vzz_axis": "towards a neighbouring P", "isotope": "17O", "quadrupole_coupling_size_MHz": 4.5, "highest_NQR_line_MHz": 1.35}, "O2": {"Vzz_1e21_V_per_m2": 7.56, "asymmetry": 0.31, "Vzz_axis": "towards a neighbouring P", "isotope": "17O", "quadrupole_coupling_size_MHz": 4.68, "highest_NQR_line_MHz": 1.38}, "O3": {"Vzz_1e21_V_per_m2": 7.51, "asymmetry": 0.34, "Vzz_axis": "towards a neighbouring P", "isotope": "17O", "quadrupole_coupling_size_MHz": 4.65, "highest_NQR_line_MHz": 1.36}, "O4": {"Vzz_1e21_V_per_m2": 7.78, "asymmetry": 0.26, "Vzz_axis": "towards a neighbouring P", "isotope": "17O", "quadrupole_coupling_size_MHz": 4.82, "highest_NQR_line_MHz": 1.43}, "O5": {"Vzz_1e21_V_per_m2": 8.69, "asymmetry": 0.28, "Vzz_axis": "towards a neighbouring P", "isotope": "17O", "quadrupole_coupling_size_MHz": 5.38, "highest_NQR_line_MHz": 1.59}, "O6": {"Vzz_1e21_V_per_m2": 7.7, "asymmetry": 0.45, "Vzz_axis": "towards a neighbouring P", "isotope": "17O", "quadrupole_coupling_size_MHz": 4.77, "highest_NQR_line_MHz": 1.38}, "O7": {"Vzz_1e21_V_per_m2": 8.87, "asymmetry": 0.28, "Vzz_axis": "towards a neighbouring P", "isotope": "17O", "quadrupole_coupling_size_MHz": 5.49, "highest_NQR_line_MHz": 1.62}, "O8": {"Vzz_1e21_V_per_m2": 7.73, "asymmetry": 0.48, "Vzz_axis": "towards a neighbouring P", "isotope": "17O", "quadrupole_coupling_size_MHz": 4.79, "highest_NQR_line_MHz": 1.38}}}, "structure": {"cell": {"a": 6.367, "b": 6.643, "c": 6.902, "alpha": 89.03, "beta": 88.91, "gamma": 76.41}, "sites": [["Ca", "2i", 0.0862, 0.2137, 0.1486], ["Pa", "2i", 0.3871, 0.2781, 0.668], ["P", "2i", 0.1175, 0.6957, 0.3393], ["P", "2i", 0.3909, 0.8031, 0.8328], ["O", "2i", -0.0036, 0.3899, 0.8239], ["O", "2i", 0.0599, 0.2396, 0.5043], ["O", "2i", 0.1986, 0.9822, 0.8791], ["O", "2i", 0.2304, 0.8668, 0.2765], ["O", "2i", 0.3001, 0.6135, 0.7969], ["O", "2i", 0.3143, 0.5281, 0.4117], ["O", "2i", 0.4351, 0.2431, 0.0108], ["O", "2i", 0.4995, 0.8772, 0.6493]], "relaxed_in": "r²SCAN", "starting_structure": "a guess, made by putting other elements into another crystal's structure, and relaxing or resizing it with learned potentials"}, "ground_state": {"method": "r²SCAN", "program": "dft", "energy_above_hull_meV_per_atom": 0, "magnetic_order": "ferromagnetic", "kind_of_order_is_decided_in_this_method": false}, "notes_on_the_results": {"notes": ["In 10²¹ V/m², Vzz comes out as +25.7 (asymmetry 0.53) at Pa. That isn't given as a value, since the f shell may be partly filled, and this calculation can't be relied on for which of its orbitals are filled.", "By Löwdin's projections, O4's p orbital along the axis of Vzz holds 1.55 electrons, and the two across it 1.74 each on average; O5's p orbital along the axis of Vzz holds 1.53 electrons, and the two across it 1.75 each on average; O7's p orbital along the axis of Vzz holds 1.53 electrons, and the two across it 1.76 each on average. These counts move charge from anions to cations, so they compare only between sites with like neighbours, and to about 0.03 electron. In our tests such counts followed large changes of a gradient, but not always those of about 10%.", "Where the asymmetry is near 1, Vzz's sign and axis say little.", "The remaining notes are on the crystal's structure and ground state.", "The ground state's moments on protactinium are the spins alone, without the orbital moments that spin–orbit coupling brings. The real moments on protactinium, and their order, may be quite different, or they may vanish.", "The magnetic order is undecided, since the lowest states are too close to rank with confidence.", "The gap depends on the order: in r²SCAN and on the same k-points, another state, with opposed spins and no net moment, has a gap that is 0.10 eV wider."]}, "run_times": {"this_property": ["r²SCAN single point with electric field gradients (24 atoms, 144 k-points, spin-polarised): 2.3 min on 16 vCPUs (Intel Xeon).", "r²SCAN single point (24 atoms, 144 k-points, spin-polarised): 2.7 min on 16 vCPUs (Intel Xeon).", "Together these used 80 vCPU-minutes."]}}